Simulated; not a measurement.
{"material": "Ag(111) on Ti-ended CaTiO₃(010) (orthorhombic perovskite structure)", "family": "metal films on oxides and halides", "design": {"metal": "Ag(111)", "substrate": "CaTiO3(010):Ti"}, "interface": "Ag(111) on Ti-ended CaTiO₃(010) (orthorhombic perovskite structure)", "metal_structure": "fcc", "model": "A clean film on a clean face, at 0 K. It is strained to a common cell with at least six of its atoms to a layer, and never to a smaller one or a multiple of that, even where the two lattices match, so it usually meets the face at many different sites. The work of adhesion is the work to part them, or twice the metal's surface energy if that is less. The contact angle follows from it by the Young–Dupré equation.", "method": "r²SCAN+rVV10 with PAW at 450 eV, in the DFT code. The learned potential PET-MAD searched for the face's reconstruction and the film's placing, and DFT relaxed the lowest that it found, with the ceramic's lower half held and the film's outer layers rigid. There is no dipole correction. Each material's crystal and surface energy, and an insulator's band edges, were calculated once beforehand, and aren't among this design's timed runs.", "check_against_measurements": {"summary": "The work of adhesion was compared with published wetting, mostly read at second hand (Harding 1970, Ogino 1973, Li 1992, Gladkikh 2015, and others). Nearly all is of liquid drops, whose works were divided by 0.78, the median ratio of the liquids' measured tensions to the calculated surface energies. On 46 pairs, changes were 0.73 J/m² off, against 0.84 for predicting none, but changes of substrate alone were no better than predicting none, and Fe, Co and Ni on silica came out about 1 J/m² too low. So the least change is supported only for a change of metal. A single contact angle, fitted to all pairs, does better, at 0.60. Pairs that reacted in the laboratory were left out, though some are allowed here, such as Ti on MgO. The angle was not scored, and the height and the barrier are unchecked. Three pairs that were found later, on Y₂O₃ and BaTiO₃, were missed by 0.4 to 0.6 J/m², and leave those figures nearly as they are. Only 16 of the listed crystals were compared, so the rest are unchecked, as are films of Sb, Bi and compounds.", "properties": {"work of adhesion": {"bar": "missed, with an error in a change of 0.73 J/m² where at most 0.45 was allowed, and 73% of signs right where 80% were needed", "least_change_taken_as_resolved": "0.8 J/m²"}}, "failed": {"a work of adhesion's change between two substrates": "an error in a change of 0.68 J/m², against a bar of 0.45 and 0.60 for predicting no change"}}, "known_limit": "The work to part is the strained film's, while the metal's surface energy is the unstrained one. The contact angle, the cap on the work of adhesion and any interface energy therefore mix the two, and may be biased where the strain changes the film's area by over 5%, as it does in this cell. The size of that bias wasn't calculated.", "warnings": ["This face's ending names its highest atoms, or an ionic crystal's highest cation, which needn't make up its whole outer plane.", "A barrier below about 1 eV may be no barrier at all, since r²SCAN's Fermi level stops near its own conduction edge, which lies up to 0.8 eV below HSE06's.", "There is no Hubbard U, and no spin unless the metal is a magnet, so electrons that pass to the oxide's cations are poorly described."], "work_of_adhesion_J_per_m2": 0.85, "work_to_part_J_per_m2": 0.85, "work_to_part_before_sides_relax_J_per_m2": 0.94, "work_to_part_by_PET_MAD_J_per_m2": 0.45, "given_back_as_sides_relax_J_per_m2": {"film": 0.03, "ceramic": 0.06}, "contact_angle_degrees": 108, "metal_surface_energy_J_per_m2": 1.24, "ceramic_surface_energy_mean_of_both_faces_J_per_m2": 1.47, "first_layer_above_highest_ceramic_atom_angstrom": 2.31, "first_layer_to_nearest_ceramic_atom": {"Ag–Ca": {"least_angstrom": 4.38, "mean_angstrom": 4.69, "film_atoms": 15, "film_atoms_near_the_least": 8, "near_means_within_angstrom": 0.35}, "Ag–O": {"least_angstrom": 2.41, "mean_angstrom": 2.75, "film_atoms": 15, "film_atoms_near_the_least": 7, "near_means_within_angstrom": 0.35}, "Ag–Ti": {"least_angstrom": 2.89, "mean_angstrom": 3.11, "film_atoms": 15, "film_atoms_near_the_least": 12, "near_means_within_angstrom": 0.35}}, "in_the_top_angstrom_of_a_cell_of_the_bare_face": "4 O and 2 Ti", "area_angstrom2": 116.3, "film_principal_strains": [0.0601, 0.017], "angle_as_laid_between_film_shortest_in_plane_bond_and_face_shortest_repeat_degrees": 14.2, "k_mesh": [3, 3, 1], "electron_barrier_with_HSE06_edges_eV": 0.41, "ceramic_HSE06_gap_on_its_mesh_eV": 3.94, "barrier_range_over_the_middle_atoms_eV": 0.13, "barrier_definition": "The bulk's HSE06 conduction edge, lined up on the electrostatic potential at the slab's middle atoms, less the slab's r²SCAN+rVV10 Fermi level. The range is the span of those atoms' line-ups. That span is between single sites of a thin, relaxed slab, and isn't the mean's error. In 173 test designs the innermost atoms alone moved the mean by at most about 0.25 eV.", "bulk_HSE06_and_r2SCAN_edges_seconds_on_16_CPUs": 83, "crystals": ["CaTiO₃ is indexed in Pnma, with a = 5.435 Å, b = 7.608 Å, c = 5.350 Å, as DFT relaxed it. It started from the Crystallography Open Database's entry 1567488, which PET-MAD relaxed first."], "structure_relaxed_by_PET_MAD": {"cell_angstrom": [[10.701, 0.0, 0.0], [0.0, 10.869, 0.0], [0.0, 0.0, 34.049]], "elements": ["Ca", "Ca", "Ca", "Ca", "Ca", "Ca", "Ca", "Ca", "O", "O", "O", "O", "O", "O", "O", "O", "O", "O", "O", "O", "O", "O", "O", "O", "Ti", "Ti", "Ti", "Ti", "Ti", "Ti", "Ti", "Ti", "O", "O", "O", "O", "O", "O", "O", "O", "Ca", "Ca", "Ca", "Ca", "Ca", "Ca", "Ca", "Ca", "O", "O", "O", "O", "O", "O", "O", "O", "O", "O", "O", "O", "O", "O", "O", "O", "Ti", "Ti", "Ti", "Ti", "Ti", "Ti", "Ti", "Ti", "O", "O", "O", "O", "O", "O", "O", "O", "Ca", "Ca", "Ca", "Ca", "Ca", "Ca", "Ca", "Ca", "O", "O", "O", "O", "O", "O", "O", "O", "O", "O", "O", "O", "O", "O", "O", "O", "Ti", "Ti", "Ti", "Ti", "Ti", "Ti", "Ti", "Ti", "O", "O", "O", "O", "O", "O", "O", "O", "Ca", "Ca", "Ca", "Ca", "Ca", "Ca", "Ca", "Ca", "O", "O", "O", "O", "O", "O", "O", "O", "O", "O", "O", "O", "O", "O", "O", "O", "Ti", "Ti", "Ti", "Ti", "Ti", "Ti", "Ti", "Ti", "O", "O", "O", "O", "O", "O", "O", "O", "Ag", "Ag", "Ag", "Ag", "Ag", "Ag", "Ag", "Ag", "Ag", "Ag", "Ag", "Ag", "Ag", "Ag", "Ag", "Ag", "Ag", "Ag", "Ag", "Ag", "Ag", "Ag", "Ag", "Ag", "Ag", "Ag", "Ag", "Ag", "Ag", "Ag", "Ag", "Ag", "Ag", "Ag", "Ag", "Ag", "Ag", "Ag", "Ag", "Ag", "Ag", "Ag", "Ag", "Ag", "Ag", "Ag", "Ag", "Ag", "Ag", "Ag", "Ag", "Ag", "Ag", "Ag", "Ag", "Ag", "Ag", "Ag", "Ag", "Ag"], "positions_angstrom": [[2.761, 0.269, 5.69], [2.761, 5.704, 5.69], [8.112, 0.269, 5.69], [8.112, 5.704, 5.69], [10.617, 2.986, 5.691], [10.617, 8.421, 5.691], [5.267, 2.986, 5.691], [5.267, 8.421, 5.691], [3.022, 2.584, 5.5], [3.022, 8.019, 5.5], [8.372, 2.584, 5.5], [8.372, 8.019, 5.5], [5.006, 5.302, 5.5], [5.006, 10.736, 5.5], [10.356, 5.302, 5.5], [10.356, 10.736, 5.5], [1.599, 4.331, 7.121], [1.599, 9.766, 7.121], [6.95, 4.331, 7.121], [6.95, 9.766, 7.121], [1.079, 1.613, 7.121], [1.079, 7.048, 7.121], [6.429, 1.613, 7.121], [6.429, 7.048, 7.121], [2.675, 2.772, 7.351], [2.675, 8.206, 7.351], [8.026, 2.772, 7.351], [8.026, 8.206, 7.351], [0.002, 0.054, 7.351], [0.002, 5.489, 7.351], [5.352, 0.054, 7.351], [5.352, 5.489, 7.351], [3.757, 1.084, 7.67], [3.757, 6.518, 7.67], [9.107, 1.084, 7.67], [9.107, 6.518, 7.67], [4.271, 3.801, 7.67], [4.271, 9.235, 7.67], [9.622, 3.801, 7.67], [9.622, 9.235, 7.67], [2.71, 5.206, 9.345], [2.71, 10.64, 9.345], [8.061, 5.206, 9.345], [8.061, 10.64, 9.345], [5.316, 2.488, 9.345], [5.316, 7.923, 9.345], [10.667, 2.488, 9.345], [10.667, 7.923, 9.345], [2.278, 2.814, 9.313], [2.278, 8.249, 9.313], [7.628, 2.814, 9.313], [7.628, 8.249, 9.313], [0.398, 0.097, 9.313], [0.398, 5.531, 9.313], [5.749, 0.097, 9.313], [5.749, 5.531, 9.313], [4.232, 3.857, 10.911], [4.232, 9.291, 10.911], [9.583, 3.857, 10.911], [9.583, 9.291, 10.911], [3.794, 1.139, 10.911], [3.794, 6.574, 10.911], [9.144, 1.139, 10.911], [9.144, 6.574, 10.911], [0.005, 10.854, 11.201], [0.005, 5.419, 11.201], [5.355, 10.854, 11.201], [5.355, 5.419, 11.201], [2.67, 2.702, 11.201], [2.67, 8.137, 11.201], [8.021, 2.702, 11.201], [8.021, 8.137, 11.201], [1.117, 1.579, 11.523], [1.117, 7.013, 11.523], [6.468, 1.579, 11.523], [6.468, 7.013, 11.523], [1.558, 4.296, 11.523], [1.558, 9.731, 11.523], [6.908, 4.296, 11.523], [6.908, 9.731, 11.523], [2.616, 0.222, 13.131], [2.617, 5.658, 13.127], [7.968, 0.222, 13.129], [7.969, 5.658, 13.132], [0.06, 2.942, 13.131], [0.056, 8.374, 13.128], [5.408, 2.937, 13.13], [5.407, 8.375, 13.128], [3.099, 2.598, 13.155], [3.097, 8.038, 13.158], [8.45, 2.6, 13.158], [8.451, 8.035, 13.155], [4.928, 5.316, 13.16], [4.925, 10.754, 13.155], [10.277, 5.318, 13.156], [10.278, 10.752, 13.16], [1.552, 4.261, 14.726], [1.547, 9.698, 14.743], [6.903, 4.259, 14.746], [6.897, 9.693, 14.722], [1.127, 1.542, 14.739], [1.131, 6.978, 14.726], [6.477, 1.544, 14.736], [6.479, 6.975, 14.73], [2.693, 2.762, 14.998], [2.691, 8.195, 15.001], [8.049, 2.757, 15.0], [8.041, 8.198, 15.0], [10.677, 0.042, 15.004], [10.68, 5.482, 15.001], [5.326, 0.039, 15.0], [5.331, 5.476, 15.001], [3.808, 1.131, 15.391], [3.813, 6.57, 15.397], [9.156, 1.13, 15.394], [9.16, 6.566, 15.39], [4.222, 3.848, 15.391], [4.216, 9.283, 15.39], [9.573, 3.848, 15.393], [9.565, 9.286, 15.396], [2.776, 5.216, 17.031], [2.75, 10.661, 17.032], [8.129, 5.208, 17.033], [8.116, 10.664, 17.047], [5.271, 2.494, 17.022], [5.246, 7.933, 17.035], [10.611, 2.507, 17.041], [10.597, 7.945, 17.045], [2.232, 2.81, 16.967], [2.216, 8.241, 16.978], [7.603, 2.783, 16.984], [7.57, 8.242, 16.967], [0.429, 0.091, 16.986], [0.452, 5.529, 16.965], [5.797, 0.071, 16.964], [5.799, 5.515, 16.981], [4.19, 3.953, 18.578], [4.135, 9.404, 18.558], [9.544, 3.972, 18.584], [9.491, 9.413, 18.593], [3.867, 1.249, 18.558], [3.84, 6.683, 18.577], [9.23, 1.256, 18.627], [9.198, 6.684, 18.556], [0.067, 10.776, 18.783], [0.101, 5.337, 18.763], [5.417, 10.746, 18.756], [5.453, 5.316, 18.775], [2.612, 2.622, 18.76], [2.582, 8.042, 18.772], [7.941, 2.603, 18.786], [7.929, 8.035, 18.76], [1.155, 1.605, 19.188], [1.093, 7.038, 19.19], [6.505, 1.53, 19.169], [6.489, 6.98, 19.188], [1.588, 4.338, 19.163], [1.516, 9.743, 19.203], [6.908, 4.262, 19.187], [6.843, 9.681, 19.185], [13.008, 4.995, 21.494], [10.098, 4.316, 21.628], [17.956, 3.761, 21.608], [15.113, 2.941, 21.594], [13.859, 7.974, 21.75], [10.948, 7.195, 21.526], [8.093, 6.571, 21.613], [15.836, 5.868, 21.741], [14.508, 10.898, 21.611], [11.721, 10.039, 21.613], [8.857, 9.446, 21.594], [16.66, 8.772, 21.537], [12.278, 2.069, 21.596], [9.451, 12.323, 21.596], [17.319, 11.736, 21.57], [14.646, 4.557, 23.899], [11.821, 3.786, 23.856], [8.938, 3.082, 23.886], [16.808, 2.406, 23.889], [15.468, 7.508, 23.965], [12.555, 6.668, 23.872], [9.72, 6.002, 23.877], [17.559, 5.296, 23.93], [16.147, 10.376, 23.861], [13.275, 9.642, 23.939], [10.445, 8.854, 23.871], [18.277, 8.198, 23.872], [13.947, 12.534, 23.881], [11.102, 11.742, 23.877], [8.249, 11.071, 23.871], [16.334, 4.02, 26.196], [13.48, 3.295, 26.196], [10.626, 2.571, 26.196], [7.773, 1.846, 26.196], [17.047, 6.918, 26.196], [14.193, 6.194, 26.196], [11.34, 5.469, 26.196], [8.486, 4.744, 26.196], [17.76, 9.817, 26.196], [14.907, 9.092, 26.196], [12.053, 8.368, 26.196], [9.2, 7.643, 26.196], [15.62, 11.991, 26.196], [12.766, 11.266, 26.196], [9.913, 10.541, 26.196], [13.004, 4.986, 28.549], [10.151, 4.261, 28.549], [17.998, 3.537, 28.549], [15.144, 2.812, 28.549], [13.718, 7.884, 28.549], [10.864, 7.16, 28.549], [8.01, 6.435, 28.549], [15.858, 5.711, 28.549], [14.431, 10.783, 28.549], [11.578, 10.058, 28.549], [8.724, 9.334, 28.549], [16.571, 8.609, 28.549], [12.291, 2.087, 28.549], [9.437, 12.232, 28.549], [17.285, 11.508, 28.549]]}, "structure_relaxed_by_DFT": {"cell_angstrom": [[10.701, 0.0, 0.0], [0.0, 10.869, 0.0], [0.0, 0.0, 34.049]], "elements": ["Ca", "Ca", "Ca", "Ca", "Ca", "Ca", "Ca", "Ca", "O", "O", "O", "O", "O", "O", "O", "O", "O", "O", "O", "O", "O", "O", "O", "O", "Ti", "Ti", "Ti", "Ti", "Ti", "Ti", "Ti", "Ti", "O", "O", "O", "O", "O", "O", "O", "O", "Ca", "Ca", "Ca", "Ca", "Ca", "Ca", "Ca", "Ca", "O", "O", "O", "O", "O", "O", "O", "O", "O", "O", "O", "O", "O", "O", "O", "O", "Ti", "Ti", "Ti", "Ti", "Ti", "Ti", "Ti", "Ti", "O", "O", "O", "O", "O", "O", "O", "O", "Ca", "Ca", "Ca", "Ca", "Ca", "Ca", "Ca", "Ca", "O", "O", "O", "O", "O", "O", "O", "O", "O", "O", "O", "O", "O", "O", "O", "O", "Ti", "Ti", "Ti", "Ti", "Ti", "Ti", "Ti", "Ti", "O", "O", "O", "O", "O", "O", "O", "O", "Ca", "Ca", "Ca", "Ca", "Ca", "Ca", "Ca", "Ca", "O", "O", "O", "O", "O", "O", "O", "O", "O", "O", "O", "O", "O", "O", "O", "O", "Ti", "Ti", "Ti", "Ti", "Ti", "Ti", "Ti", "Ti", "O", "O", "O", "O", "O", "O", "O", "O", "Ag", "Ag", "Ag", "Ag", "Ag", "Ag", "Ag", "Ag", "Ag", "Ag", "Ag", "Ag", "Ag", "Ag", "Ag", "Ag", "Ag", "Ag", "Ag", "Ag", "Ag", "Ag", "Ag", "Ag", "Ag", "Ag", "Ag", "Ag", "Ag", "Ag", "Ag", "Ag", "Ag", "Ag", "Ag", "Ag", "Ag", "Ag", "Ag", "Ag", "Ag", "Ag", "Ag", "Ag", "Ag", "Ag", "Ag", "Ag", "Ag", "Ag", "Ag", "Ag", "Ag", "Ag", "Ag", "Ag", "Ag", "Ag", "Ag", "Ag"], "positions_angstrom": [[2.761, 0.269, 5.69], [2.761, 5.704, 5.69], [8.112, 0.269, 5.69], [8.112, 5.704, 5.69], [10.617, 2.986, 5.691], [10.617, 8.421, 5.691], [5.267, 2.986, 5.691], [5.267, 8.421, 5.691], [3.022, 2.584, 5.5], [3.022, 8.019, 5.5], [8.372, 2.584, 5.5], [8.372, 8.019, 5.5], [5.006, 5.302, 5.5], [5.006, 10.736, 5.5], [10.356, 5.302, 5.5], [10.356, 10.736, 5.5], [1.599, 4.331, 7.121], [1.599, 9.766, 7.121], [6.95, 4.331, 7.121], [6.95, 9.766, 7.121], [1.079, 1.613, 7.121], [1.079, 7.048, 7.121], [6.429, 1.613, 7.121], [6.429, 7.048, 7.121], [2.675, 2.772, 7.351], [2.675, 8.206, 7.351], [8.026, 2.772, 7.351], [8.026, 8.206, 7.351], [0.002, 0.054, 7.351], [0.002, 5.489, 7.351], [5.352, 0.054, 7.351], [5.352, 5.489, 7.351], [3.757, 1.084, 7.67], [3.757, 6.518, 7.67], [9.107, 1.084, 7.67], [9.107, 6.518, 7.67], [4.271, 3.801, 7.67], [4.271, 9.235, 7.67], [9.622, 3.801, 7.67], [9.622, 9.235, 7.67], [2.71, 5.206, 9.345], [2.71, 10.64, 9.345], [8.061, 5.206, 9.345], [8.061, 10.64, 9.345], [5.316, 2.488, 9.345], [5.316, 7.923, 9.345], [10.667, 2.488, 9.345], [10.667, 7.923, 9.345], [2.278, 2.814, 9.313], [2.278, 8.249, 9.313], [7.628, 2.814, 9.313], [7.628, 8.249, 9.313], [0.398, 0.097, 9.313], [0.398, 5.531, 9.313], [5.749, 0.097, 9.313], [5.749, 5.531, 9.313], [4.232, 3.857, 10.911], [4.232, 9.291, 10.911], [9.583, 3.857, 10.911], [9.583, 9.291, 10.911], [3.794, 1.139, 10.911], [3.794, 6.574, 10.911], [9.144, 1.139, 10.911], [9.144, 6.574, 10.911], [0.005, 10.854, 11.201], [0.005, 5.419, 11.201], [5.355, 10.854, 11.201], [5.355, 5.419, 11.201], [2.67, 2.702, 11.201], [2.67, 8.137, 11.201], [8.021, 2.702, 11.201], [8.021, 8.137, 11.201], [1.117, 1.579, 11.523], [1.117, 7.013, 11.523], [6.468, 1.579, 11.523], [6.468, 7.013, 11.523], [1.558, 4.296, 11.523], [1.558, 9.731, 11.523], [6.908, 4.296, 11.523], [6.908, 9.731, 11.523], [2.62, 0.226, 13.134], [2.622, 5.663, 13.129], [7.968, 0.225, 13.131], [7.969, 5.665, 13.134], [0.059, 2.947, 13.132], [0.054, 8.38, 13.132], [5.406, 2.942, 13.134], [5.406, 8.379, 13.132], [3.098, 2.606, 13.129], [3.096, 8.046, 13.13], [8.45, 2.606, 13.132], [8.448, 8.045, 13.13], [4.932, 5.325, 13.131], [4.928, 10.762, 13.129], [10.276, 5.325, 13.128], [10.278, 10.761, 13.132], [1.55, 4.267, 14.698], [1.546, 9.705, 14.716], [6.902, 4.265, 14.713], [6.896, 9.701, 14.699], [1.125, 1.549, 14.711], [1.13, 6.983, 14.698], [6.475, 1.552, 14.714], [6.478, 6.984, 14.708], [2.69, 2.75, 14.994], [2.688, 8.185, 14.997], [8.046, 2.748, 14.994], [8.039, 8.189, 15.0], [10.682, 0.034, 14.997], [10.689, 5.473, 14.994], [5.336, 0.028, 14.998], [5.341, 5.466, 14.997], [3.798, 1.127, 15.357], [3.803, 6.564, 15.358], [9.145, 1.125, 15.363], [9.151, 6.564, 15.357], [4.229, 3.844, 15.358], [4.224, 9.278, 15.356], [9.58, 3.845, 15.359], [9.576, 9.283, 15.361], [2.762, 5.208, 16.998], [2.739, 10.653, 17.006], [8.12, 5.206, 17.015], [8.099, 10.66, 17.034], [5.287, 2.481, 16.996], [5.272, 7.928, 17.011], [10.624, 2.506, 17.021], [10.61, 7.944, 17.026], [2.232, 2.813, 16.933], [2.22, 8.241, 16.934], [7.61, 2.792, 16.948], [7.585, 8.252, 16.936], [0.424, 0.096, 16.949], [0.447, 5.523, 16.93], [5.788, 0.073, 16.934], [5.8, 5.517, 16.94], [4.189, 3.942, 18.519], [4.136, 9.39, 18.506], [9.541, 3.966, 18.553], [9.493, 9.413, 18.563], [3.864, 1.241, 18.515], [3.849, 6.671, 18.512], [9.232, 1.254, 18.585], [9.207, 6.679, 18.507], [0.057, 10.779, 18.758], [0.091, 5.343, 18.744], [5.399, 10.742, 18.747], [5.426, 5.316, 18.749], [2.631, 2.621, 18.737], [2.609, 8.043, 18.739], [7.958, 2.613, 18.762], [7.949, 8.029, 18.751], [1.155, 1.601, 19.126], [1.101, 7.037, 19.116], [6.515, 1.525, 19.105], [6.504, 6.972, 19.128], [1.586, 4.338, 19.117], [1.52, 9.736, 19.123], [6.896, 4.256, 19.126], [6.834, 9.674, 19.138], [13.038, 5.017, 21.353], [10.104, 4.314, 21.476], [17.968, 3.763, 21.455], [15.101, 2.954, 21.419], [13.863, 7.993, 21.592], [10.944, 7.171, 21.375], [8.099, 6.582, 21.45], [15.836, 5.878, 21.572], [14.53, 10.903, 21.444], [11.732, 10.034, 21.463], [8.876, 9.432, 21.4], [16.668, 8.781, 21.385], [12.287, 2.082, 21.453], [9.459, 12.311, 21.409], [17.32, 11.733, 21.419], [14.649, 4.559, 23.71], [11.817, 3.798, 23.681], [8.934, 3.074, 23.688], [16.803, 2.42, 23.7], [15.48, 7.518, 23.768], [12.558, 6.682, 23.688], [9.723, 6.002, 23.693], [17.552, 5.31, 23.734], [16.151, 10.386, 23.678], [13.278, 9.648, 23.751], [10.447, 8.862, 23.687], [18.282, 8.21, 23.676], [13.951, 12.535, 23.693], [11.096, 11.747, 23.686], [8.257, 11.07, 23.676], [16.324, 4.022, 25.964], [13.471, 3.298, 25.964], [10.617, 2.573, 25.964], [7.764, 1.848, 25.964], [17.038, 6.921, 25.964], [14.184, 6.196, 25.964], [11.33, 5.472, 25.964], [8.477, 4.747, 25.964], [17.751, 9.819, 25.964], [14.898, 9.095, 25.964], [12.044, 8.37, 25.964], [9.19, 7.645, 25.964], [15.611, 11.993, 25.964], [12.757, 11.268, 25.964], [9.904, 10.544, 25.964], [12.995, 4.988, 28.317], [10.142, 4.264, 28.317], [17.989, 3.539, 28.317], [15.135, 2.814, 28.317], [13.708, 7.887, 28.317], [10.855, 7.162, 28.317], [8.001, 6.438, 28.317], [15.849, 5.713, 28.317], [14.422, 10.785, 28.317], [11.568, 10.061, 28.317], [8.715, 9.336, 28.317], [16.562, 8.612, 28.317], [12.282, 2.09, 28.317], [9.428, 12.235, 28.317], [17.276, 11.51, 28.317]]}, "run_times": ["search of a film's placings with PET-MAD (220 atoms): 79 s on 16 vCPUs (AMD EPYC).", "r²SCAN+rVV10 relaxation of a slab (220 atoms): 555 s on 60 vCPUs (AMD EPYC).", "r²SCAN+rVV10 relaxation of a slab, 4 runs (60 to 160 atoms): 105 to 912 s each on 16 vCPUs (AMD EPYC).", "r²SCAN+rVV10 levels of a slab (220 atoms): 200 s on 60 vCPUs (Intel Xeon)."]}